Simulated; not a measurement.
{"formula": "CaBiO3", "space_group": "R3", "property": "surface energy and band edges", "of": {"face": "(1 0 -1 7)", "terminations": ["CaO, with O at 0.35 Å beneath it as cut", "Bi, with O at 0.13 Å beneath it as cut"]}, "method": {"name": "r²SCAN on a slab, with HSE06 for the band edges that are marked so", "program": "dft", "known_error": "In our tests on ten faces, ionisation energies were on average 0.4 eV off in HSE06 and 0.8 in r²SCAN, and up to 1.1 and 1.7 too low (MgO), and seven faces' affinities 0.3 and 0.4 eV off on average, and up to 0.9 and 1.2; the surface energy is untested."}, "notes": ["The band edges given are the crystal's own.", "The surface stress is rough: in our test on one face of a metal, it went from 0.8 to 1.9 N/m with the mesh and the thickness.", "The cut breaks 9.4 Bi–O (2.09 to 2.49 Å) and 9.4 Ca–O (2.32 to 2.47 Å) bonds per nm², for the two new faces together.", "The slab's two sides differ, so its energy and stress are their means, and any pair of numbers is in the order of the terminations.", "The slab is bare and stoichiometric. A learned potential (PET-OMat) chose its cut and starting positions, from which r²SCAN relaxed it, with its middle held. A reconstruction may have been missed.", "The remaining notes are on the crystal's structure and ground state.", "The gap in r²SCAN is typically 20 to 30% too narrow, by our tests."], "caution": "Some of these results are doubtful; see the notes after them.", "values": {"mean_surface_energy_J_per_m2": 0.81, "ionisation_energy_eV": [5.59, 4.82], "electron_affinity_eV": [4.41, 3.64], "ionisation_energy_hse06_eV": [6.11, 5.01], "electron_affinity_hse06_eV": [4.36, 3.26], "work_function_eV": [5.27, 4.51], "mean_tensile_surface_stress_averaged_over_directions_N_per_m": 0.8, "outer_atoms_move_out_from_slab_middle_A": [{"O": -0.21, "Ca": -0.61}, {"Bi": -0.1}]}, "structure": {"cell": {"a": 5.818, "c": 15.287}, "sites": [["Ca", "3a", 0, 0, 0], ["Ca", "3a", 0, 0, 0.494], ["Bi", "3a", 0, 0, 0.2181], ["Bi", "3a", 0, 0, 0.7081], ["O", "9b", 0.0443, 0.7081, 0.7734], ["O", "9b", 0.0612, 0.3761, 0.2813]], "relaxed_in": "r²SCAN", "starting_structure": "a calculated one from the Alexandria database", "slab": {"atoms": 90, "thickness_A": 18.0, "surface_cell": {"a": 5.82, "b": 13.14, "gamma": 102.8}}}, "ground_state": {"method": "r²SCAN", "program": "dft", "energy_above_hull_meV_per_atom": 20, "magnetic_order": "none"}, "notes_on_the_results": {"notes": ["The slab has no gap, because its faces have states of their own or charge passes between them. Moments or a larger reconstruction could open a gap and lower the energy.", "HSE06 was run on a mesh that is coarse for a slab with no gap, so its band edges are less sure.", "The surface stress isn't converged with thickness: a thinner slab gives 1.1 N/m.", "The values leave out spin–orbit coupling, which takes the crystal's gap from 1.18 to 1.12 eV, and can move both band edges.", "Another cut of this face, which the learned potential puts about as low or lower, wasn't calculated to the end or failed a check.", "The remaining notes are on the crystal's structure and ground state.", "The crystal lies 20 meV per atom above another structure of this formula, one from OQMD in space group R3 too but with its atoms arranged differently."]}, "run_times": {"this_property": ["The learned potential PET-OMat, first guess at the structure, which DFT may not use (10 atoms): 9 s on 4 vCPUs (Intel Xeon).", "The learned potential PET-OMat, screening and relaxations of candidate slabs, 6 runs (at most 128 atoms): from 79 s (1 face) to 7.0 min (14 faces) on 16 vCPUs, summing to 15 min.", "r²SCAN single point, 34 runs: from 12 s (40 atoms, 16 k-points, cell with vacuum) to 14 min (90 atoms, 50 k-points, cell with vacuum) on 16 vCPUs (Intel Xeon), summing to 2.1 h.", "r²SCAN single point, 9 runs: from 18 s (10 atoms, 96 k-points) to 41 s (40 atoms, 4 k-points, cell with vacuum) on 4 vCPUs (Intel Xeon), summing to 4.0 min.", "r²SCAN relaxation in a fixed cell, 8 runs (cell with vacuum): from 51 s (40 atoms, 6 k-points, 8 steps) to 20 min (120 atoms, 20 k-points, 13 steps) on 16 vCPUs (Intel Xeon), summing to 40 min.", "r²SCAN single point with band energies (60 atoms, 12 k-points, bands at 20 k-points, cell with vacuum): 3.0 min on 16 vCPUs (Intel Xeon).", "r²SCAN single point with band energies, 2 runs (10 atoms, bands at 1 k-point): 11 s (4×4×4 k-mesh) and 12 s (100 k-points) on 4 vCPUs (Intel Xeon).", "HSE06 single point with band energies (10 atoms, 100 k-points, bands at 3 k-points): 62 s on 16 vCPUs (Intel Xeon).", "HSE06 single point, 2 runs (cell with vacuum): 54 s (40 atoms, 4 k-points) and 9.3 min (60 atoms, 8 k-points) on 16 vCPUs (Intel Xeon).", "Together these used 52 vCPU-hours.", "These runs were for 10 cuts of its faces together."]}}